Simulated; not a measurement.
{"step": "Mo(NH2)* → Mo(NH)* + H*", "face": "β-Mo₂N(001)", "about": "Part of a network of reactions for the thermal atomic layer deposition of Mo2N on itself. The slab was cut from the crystal at rev-vdW-DF2's lattice (a = 4.244, c = 7.987 Å), and is 10.3 Å thick, with its lowest 67% of atoms held and Mo and N outermost. In rev-vdW-DF2 it had the lowest surface energy of 12 endings with the film's own formula, of 8 low-index faces that aren't polar, each in its smallest cell. In rev-vdW-DF2's tests of this slab with Cl, CO and an adatom, a finer k-mesh than the energies' moved an energy of adsorption by up to 0.03 eV (1.3%), a wider cell (where the site was the same) by 0.01 eV (0.4%), and more held layers by 0.01 eV (0.6%), where the percentages are of those energies' mean size. In rev-vdW-DF2 3.5% of the bulk crystal's phonon modes are imaginary, down to 125i cm⁻¹, so it may distort, though this slab didn't. By that functional's static energies this ending would take up more N wherever the film is stable, so a lone fragment here binds to a face that would probably be partly covered. Vibrations are taken on a rigid slab, so by the reduced mass the stretch of a bond to one of its N, other than H's, can be a quarter or more too low. The film is taken to be this form of the crystal, though it may grow in another, or be amorphous.", "method": "Plane-wave PAW DFT in our DFT code. rev-vdW-DF2 made the structures and vibrations, from starts that learned potentials proposed, and r²SCAN+rVV10, optB88-vdW and RPBE are single points on those structures. optB88-vdW is close kin to rev-vdW-DF2, so their agreement shows little, and RPBE has no dispersion, so it binds large fragments too weakly. A star marks what is adsorbed. Each fragment is alone in its cell on a clean face, where a film that grows is crowded and rough. Energies are electronic, with no zero-point energy unless they say so. The slab is Mo72N36, with its lowest 72 atoms held, in a cell of 1.08 nm² by 27.5 Å, with a dipole correction. Its k-mesh is 2×2 shifted for structures and 3×3 shifted for energies, which are extrapolated from a Gaussian smearing of 0.2 eV. Each energy had a search for lower electronic states. rev-vdW-DF2's also tested for a magnet, and the other methods have spin only where it found one. Wavenumbers are with the slab held still, so by the reduced mass the stretch of a bond to one of its atoms is too low, by up to about half where that atom is much the lighter. Reactants and products are each at their lowest found, and apart, from runs that aren't among those timed here. Atoms count as bonded within 1.22 times the sum of their covalent radii plus 0.1 Å, and hollows of different stacking aren't told apart.", "search": "The learned potential PET-MAD began 18 scans and 40 guesses with the bonds half made, and refined the lowest, which it also tried at 24 other places. Another learned potential climbed from 32 copies of the lowest tops. DFT tried 2 of the lowest paths, and a lower one may exist. Moves between sites and conformers are taken to be faster than the step. One calculator jumped between all these structures, which is the likely cause of any warning on its trajectory's energy.", "known_errors": ["Against 15 barriers of small molecules on Ru, Rh, Ir and NiAl, derived from measurements (three are those of functionals that match molecular beams, one of them RPBE), the mean absolute error was 0.41 eV (46% of the mean size) in rev-vdW-DF2, 0.50 (55%) in r²SCAN+rVV10, 0.35 (39%) in optB88-vdW and 0.16 (18%) in RPBE. On average rev-vdW-DF2 put the 7 from the gas 0.56 eV (77%) too low, the 5 splittings on the surface 0.29 eV (31%) too low and the 3 recombinations 0.28 eV (22%) too high. In rev-vdW-DF2, 29 differences between them of over 0.2 eV (0.87 on average) were 58% off, and 86% had the right sign. So rev-vdW-DF2 missed our pass mark (0.2 eV and 25%, with differences under 50% off and 85% right in sign). RPBE met it. Trends between faces are barely tested. No measured case had a halogen, a precursor or a large ligand, or was on Mo or a silicide.", "In all 26 whole reactions that were checked against tabulated enthalpies (of metal halides, carbonyls and RuO₄), all four methods put the way from the gaseous precursor to the film too far uphill, by a mean 1.6 to 1.9 eV a molecule (47% to 57% of the mean size). Their spread doesn't show this error, and how it's shared among the steps is unknown.", "A random 162 steps were searched again on PET-MAD alone, about three times as hard and from another seed. In rev-vdW-DF2 its top was over 0.1 eV lower (about 14% of a typical barrier) in 24, and that much higher in 11. Only 10 of the lower ones were converged saddles that lead to the products, and those were at most 0.5 eV lower.", "As a test of the program alone, VASP made r²SCAN+rVV10 single points on the same structures for 1099 steps of smaller fragments without spin. Its barriers differed from our DFT code's by a mean 0.004 eV (0.6% of their mean size), and by at most 0.03."], "outcome": "The top is a saddle that was converged on DFT's forces, with a negative curvature along its mode. DFT relaxations from its two sides gave the structures before and after it. Those could stop at 0.05 eV/Å, so either may be a shelf and no true minimum.", "top_above_the_reactants_eV": {"rev-vdW-DF2": 1.25, "r²SCAN+rVV10": 1.41, "optB88-vdW": 1.3, "RPBE": 1.27, "range": "0.16 eV, 12% of their mean size (0.16 eV without RPBE)"}, "reaction_energy_eV": {"rev-vdW-DF2": 0.09, "r²SCAN+rVV10": 0.25, "optB88-vdW": 0.13, "RPBE": 0.12, "range": "0.16 eV, 108% of their mean size (0.16 eV without RPBE)", "signs": "agree"}, "rates": {"about": "By transition-state theory, at kT/h over the highest in free energy of the top and the two sides, with no tunnelling, diffusion or count of equivalent paths. Where two fragments meet, a constant is per site, and is to be multiplied by both coverages. The adsorbate's atoms vibrate harmonically on a rigid slab, with imaginary modes and those under 50 cm⁻¹ raised to that, which understates the entropy of what is loosely bound.", "°C": [200, 300, 400], "forward": {"rev-vdW-DF2_zero_point_change_to_the_top_eV": -0.21, "rev-vdW-DF2_prefactor_over_the_top_at_300_°C_per_s": "1.3e+13", "log10_rate_constant_per_s": {"rev-vdW-DF2": [1.9, 4.0, 5.4], "r²SCAN+rVV10": [0.2, 2.5, 4.1], "optB88-vdW": [1.4, 3.5, 5.0], "RPBE": [1.7, 3.8, 5.2], "range": [1.7, 1.5, 1.3], "range_without_RPBE": [1.7, 1.5, 1.3]}}, "backward": {"rev-vdW-DF2_zero_point_change_to_the_top_eV": 0.03, "rev-vdW-DF2_prefactor_over_the_top_at_300_°C_per_s": "5.4e+12", "log10_rate_constant_per_s": {"rev-vdW-DF2": [0.0, 2.3, 3.8], "r²SCAN+rVV10": [0.1, 2.3, 3.8], "optB88-vdW": [0.1, 2.3, 3.8], "RPBE": [0.2, 2.4, 3.9], "range": [0.2, 0.1, 0.1], "range_without_RPBE": [0.1, 0.0, 0.0]}}}, "in_rev-vdW-DF2": {"apart": {"Mo(NH2)*": "Mo to 5 Mo and 1 N; N to 1 Mo", "Mo(NH)*": "Mo to 4 Mo; N to 1 Mo", "H*": "H to 4 Mo"}, "along_the_path": {"before": {"eV_against_the_top_on_the_structures_mesh": -1.15, "parting_N2–H3_Å": 1.03, "bonded": "Mo to 5 Mo; N to 1 Mo"}, "top": {"eV_against_the_top_on_the_structures_mesh": 0.0, "parting_N2–H3_Å": 1.46, "bonded": "Mo to 5 Mo; N to 1 Mo; H to 1 Mo"}, "after": {"eV_against_the_top_on_the_structures_mesh": -1.17, "parting_N2–H3_Å": 3.0, "bonded": "Mo to 5 Mo; N to 1 Mo; H to 3 Mo"}}, "at_the_top": {"bonds_to_the_slab_Å": {"Mo1–Mo(s)": [2.5, 2.64, 2.66, 2.72, 3.43], "N2–Mo(s)": [2.12], "H3–Mo(s)": [1.88]}, "own_bonds_Å": {"Mo1–N2": 1.96, "N2–H4": 1.03}, "bader_charge_e": -0.37, "bader_charges_e": {"Mo1": 0.4, "N2": -1.1, "H3": -0.02, "H4": 0.36}, "work_function_eV": {"clean": 4.15, "with_it": 3.99}, "d_band_centre_of_the_bonded_atoms_when_clean_eV": -0.33, "largest_move_of_a_slab_atom_Å": 0.18, "wavenumbers_cm-1": "1320i 109 116 162 200 378 517 591 615 990 1366 3312", "structure_Å": "Mo1 0.00 0.00 1.34; N2 -1.25 -1.42 1.86; H3 -2.50 -1.85 1.26; H4 -1.11 -2.25 2.45; Mo(s) 0.15 -0.02 -2.08; Mo(s) -1.41 -1.60 -0.25; Mo(s) 1.65 1.43 -0.27; Mo(s) -1.31 1.44 -0.22; Mo(s) 1.55 -1.47 -0.21"}}, "doubts": ["Some of these results are doubtful; see the notes after them."], "notes_on_the_results": {"doubts": ["Mo(NH)* had the program's warning on its electronic state: density in vacuum."]}, "run_times": ["a search for a fragment's poses with the learned potential PET-MAD (112 atoms): 195 s on 16 vCPUs (AMD EPYC).", "a search for a step's saddles with the learned potential PET-MAD (112 atoms): 1,065 s on 16 vCPUs (AMD EPYC).", "rev-vdW-DF2 search for a saddle and its ends in our DFT code, with the learned potential PET-MAD choosing the steps (112 atoms): 1,384 s on 16 vCPUs (AMD EPYC).", "rev-vdW-DF2 relaxation of a slab in our DFT code (108 atoms): 56 s on 16 vCPUs (AMD EPYC).", "rev-vdW-DF2 single point on a slab in our DFT code, with a search for lower electronic states, 3 runs (108 to 112 atoms): 31 to 1,487 s each on 16 vCPUs (AMD EPYC, Intel Xeon).", "r²SCAN+rVV10 single point on a slab in our DFT code, with a search for lower electronic states, 2 runs (108 to 112 atoms): 227 to 293 s each on 16 vCPUs (AMD EPYC, Intel Xeon).", "optB88-vdW single point on a slab in our DFT code, with a search for lower electronic states, 2 runs (108 to 112 atoms): 81 to 95 s each on 16 vCPUs (AMD EPYC, Intel Xeon).", "RPBE single point on a slab in our DFT code, with a search for lower electronic states, 2 runs (108 to 112 atoms): 122 to 135 s each on 16 vCPUs (Intel Xeon).", "searches for saddles and their ends with a learned potential, and not DFT (112 atoms): 19 s on one shared H100.", "rev-vdW-DF2 force constants of an adsorbate by finite differences in our DFT code (112 atoms): 1,029 s on 16 vCPUs (Intel Xeon)."]}